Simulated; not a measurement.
{"formula": "Sc2NpO6", "space_group": "P4_2/mnm", "property": "band gap", "method": {"name": "HSE06, without phonons or spin–orbit coupling", "program": "dft", "known_error": "We have no test on such magnets, and in our tests on four magnetic dioxides of actinides HSE06 missed the measured gap by 0.3 eV on average."}, "notes": ["Whether the gap is direct is judged in the zone of the magnetic cell, which is twice as large as the crystal's primitive cell and folds its bands.", "Spin–orbit coupling, which is left out, splits a partly filled f shell, and may change this gap markedly.", "The remaining notes are on the crystal's structure and ground state.", "A partly filled 5f shell has several states in r²SCAN, and a calculation can end in one that is up to 0.1 eV per atom above the lowest, with another gap and another ranking of the magnetic orders.", "The ground state's moments on neptunium are the spins alone, without the orbital moments that spin–orbit coupling brings. The real moments on neptunium, and their order, may be quite different, or they may vanish.", "r²SCAN puts the filled 5f levels of neptunium too high and the empty ones too low, so the real gap may be much wider than r²SCAN's, as it was by 1.5 to 2 eV in our tests of three dioxides.", "r²SCAN can choose the wrong magnetic order, or give one to a crystal that really has none."], "caution": "The crystal's structure or ground state is in some doubt; see the notes after the results.", "structure": {"cell": {"a": 4.852, "c": 9.748}, "sites": [["Sc", "4e", 0, 0, 0.3352], ["Np", "2a", 0, 0, 0], ["O", "4f", 0.3034, 0.3034, 0], ["O", "8j", 0.3092, 0.3092, 0.337]], "relaxed_in": "r²SCAN", "starting_structure": "a calculated one from the Alexandria database"}, "values": {"band_gap_eV": 3.73, "gap_type": "direct", "least_direct_gap_eV": 3.73, "band_gap_with_spin_orbit_eV": null}, "ground_state": {"method": "r²SCAN", "program": "dft", "energy_above_hull_meV_per_atom": 0, "band_gap_eV": 2.08, "band_gap_with_spin_orbit_eV": 1.77, "magnetic_order": "antiferromagnetic"}, "notes_on_the_results": {"notes": ["HSE06 with spin–orbit coupling isn't set up here for magnets. The change that the coupling makes in r²SCAN would leave a gap of 3.42 eV, but what it does to this partly filled shell there needn't hold in HSE06.", "The remaining notes are on the crystal's structure and ground state.", "The ground state's band edges weren't searched for again with spin–orbit coupling, so its gap with that may be too wide."]}, "run_times": {"this_property": ["HSE06 single point with band energies, 2 runs (36 atoms, 45 k-points, bands at 9 k-points, spin-polarised): 15 to 16 min each on 32 vCPUs (AMD EPYC).", "PBEsol+U single point, 2 runs (36 atoms, 12 k-points, spin-polarised): 22 to 45 s each on 4 vCPUs.", "PBEsol+U search for the lowest filling of the orbitals (36 atoms, 12 k-points, spin-polarised, light settings): 4.4 min on 4 vCPUs (Intel Xeon Platinum 8259CL).", "Together these used 16 vCPU-hours."]}}